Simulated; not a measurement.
{"material": "amorphous Si₂N₂O", "defect": "interstitial Na", "method": "These results are calculated by density functional theory, in the hybrid HSE06 unless a key names another functional. The film is modelled by 6 periodic cells, with no surface, which were chosen from 32 for a low energy, a wide gap and few dangling bonds. First the learned potential PET-MAD-S 1.6 quenched 1 from the melt at about 60 K/ps, with springs to keep hot anions from pairing; learned NEP potentials quenched 5 from the melt at about 4 K/ps and a chosen density, with springs against gas molecules, and the learned PET-MAD-S 1.6 annealed those. r²SCAN then aged each by keeping whichever of over 100 local disturbances lowered it, and r²SCAN+rVV10 relaxed it to zero stress. Plain r²SCAN then relaxed its atoms once more. Each site is a random hollow of a cell. The film only relaxes about the defect, and isn't melted or annealed with it, so an impurity that was there during growth may be bonded otherwise. The search can move the defect by a bond or more, and to another place at each charge. Our plane-wave PAW DFT code relaxed each charge at fixed volume and spin, first in r²SCAN (500 eV) from distorted starts and from the neighbouring charges' structures, and then in HSE06 (450 eV) from the best of those, at the k-point (¼, ¼, ¼), with Γ too for the band edges. Spin–orbit coupling and zero-point motion are left out. Charged cells have Kumagai and Oba's correction, and vertical levels that of Gake et al., both in our own code, with the film's dielectric constants from perturbation theory in r²SCAN, at Γ in one to three of its cells.", "known_error": "In our tests, mostly on vacancies, H and main-group guests in oxides and nitrides, a site's thermodynamic level in HSE06 moved by 0.05 eV in VASP at the same structures (root mean square), by 0.2 in a cell four times as large, and by 0.2 with 60% more starts, which moved a mean of six sites by 0.1. Most hardly moved, and a few by 1 eV or more. Those starts moved HSE06's vertical levels by 0.4 eV, and formation energies in both HSE06 and r²SCAN by 0.2, apart from two sites in Si₃N₄. Where we compared them, HSE06's gaps of such cells lay from about 1.5 eV under measured ones (SiO₂ and AlN) to about 1 over (Nb₂O₅), so whether a level near an edge is in a real film's gap isn't settled.", "check_against_measurements": "We found no measured level of an identified defect in an amorphous nitride. In HSE06, eleven vertical levels in amorphous oxides were 0.9 eV from measured absorption, photoemission and detrapping energies (root mean square), which misses our bar of 0.6, though an absorption also has the attraction that these leave out. The error in a change was 1.2 eV, against 2.1 for predicting none. HSE06's thermodynamic levels in two silicate glasses failed against redox potentials in melts: under 80% of pairs were in order, and changes were worse than predicting none. A melt compensates each charge and these cells don't, and the errors follow the defect's charge, by about 1 eV for each unit.", "definitions": "A level is the Fermi level at which two relaxed charges are equal in energy, whatever barrier lies between them. A vertical level keeps the atoms of its first charge, and has no attraction between electron and hole. Each method's edges are its own highest filled and lowest empty levels of the same cell with nothing added. They can be tail states, and they and the film's own traps can lie on the miscoordinated atoms that a fast quench leaves. U is the level at which a charge gains an electron less that at which it loses one. It is given only at sites where every carrier is on or beside the defect, and the spin on the Na changes in both steps with no bond between anions made or broken, so its mean needn't be the difference of the mean levels. A carrier counts as spread if under about half of it lies in a sphere of 15 atoms' volume. So small a cell can't hold a shallow, hydrogen-like state. A state with no unpaired electron is spin-restricted. Each method has its own state of each charge, which is the lowest that it found, except that one with a spread carrier has to be 0.7 eV lower to count, and one with a carrier trapped elsewhere 0.5 eV. Charges that weren't tried can be lower, as the film itself can trap further carriers. A bond is any contact within 0.45 Å of the covalent radii's sum that no third atom bridges at over 80°. Formation energies have the Fermi level at the method's own valence edge, and exchange atoms with bcc Na. They leave out what the glass itself gained, where undoing the defect shows a gain. If the Na held all the change, its formal valence would be the charge. An atom's spin or share is that in its Voronoi cell.", "charges_tried": ["+1", "0"], "site": "2 of 6", "place_angstrom": [7.83, 2.53, 4.19], "the_host_cells_atoms_by_number_of_bonds_in_r2scan": {"N": {"3": 44}, "O": {"2": 21, "3": 1}, "Si": {"4": 43, "5": 1}}, "structure_before_relaxing_made_from_the_r2scan_host": {"lattice_angstrom": [[11.263, -0.016, 0.034], [-0.017, 10.903, 0.056], [0.034, 0.056, 10.665]], "positions_angstrom": {"N1": [6.02, 0.72, 3.54], "N2": [8.65, 7.94, 7.77], "N3": [4.71, 7.51, 4.01], "N4": [7.74, 3.04, 8.18], "N5": [6.32, 3.41, 5.76], "N6": [2.37, 7.29, 5.45], "N7": [6.5, 10.7, 0.97], "N8": [9.62, 5.68, 1.91], "N9": [10.69, 3.6, 8.2], "N10": [6.73, 6.62, 5.93], "N11": [1.25, 10.53, 1.09], "N12": [2.36, 8.03, 0.31], "N13": [1.79, 3.39, 8.07], "N14": [4.74, 6.95, 9.86], "N15": [2.64, 7.97, 8.29], "N16": [6.69, 5.69, 8.48], "N17": [4.61, 8.49, 6.54], "N18": [7.08, 6.24, 0.83], "N19": [3.99, 10.61, 2.2], "N20": [11.16, 1.14, 9.6], "N21": [6.16, 3.87, 10.51], "N22": [10.05, 3.63, 3.53], "N23": [0.13, 8.1, 6.72], "N24": [7.45, 0.67, 6.04], "N25": [9.88, 1.01, 4.5], "N26": [3.45, 3.3, 0.99], "N27": [0.91, 2.76, 0.24], "N28": [10.05, 10.53, 7.37], "N29": [9.3, 9.41, 5.38], "N30": [0.41, 9.38, 9.29], "N31": [7.08, 8.58, 10.02], "N32": [9.05, 10.04, 9.87], "N33": [0.37, 3.45, 5.36], "N34": [3.88, 5.75, 7.33], "N35": [4.93, 4.99, 4.56], "N36": [2.87, 6.47, 2.73], "N37": [0.07, 6.18, 4.13], "N38": [4.34, 9.75, 10.13], "N39": [4.14, 2.52, 3.79], "N40": [4.3, 4.11, 8.98], "N41": [4.5, 10.82, 5.25], "N42": [9.05, 2.83, 6.14], "N43": [6.81, 9.15, 4.66], "N44": [0.33, 7.7, 1.61], "O45": [0.87, 5.58, 6.73], "O46": [2.13, 9.99, 6.81], "O47": [8.67, 4.71, 10.08], "O48": [5.34, 8.25, 1.4], "O49": [2.15, 9.01, 3.32], "O50": [10.62, 1.09, 1.84], "O51": [9.45, 7.24, 10.31], "O52": [1.65, 5.37, 0.57], "O53": [4.24, 11.06, 7.78], "O54": [6.55, 0.19, 8.98], "O55": [9.15, 7.69, 3.39], "O56": [7.66, 3.94, 2.01], "O57": [3.64, 3.22, 6.32], "O58": [5.13, 4.85, 2.14], "O59": [8.9, 5.35, 7.1], "O60": [8.79, 10.11, 2.89], "O61": [8.21, 1.54, 2.19], "O62": [2.38, 0.68, 3.57], "O63": [4.5, 1.57, 9.88], "O64": [5.68, 2.27, 1.63], "O65": [7.86, 5.13, 4.17], "O66": [1.39, 3.97, 2.74], "Si67": [9.17, 3.78, 7.54], "Si68": [4.98, 9.83, 1.1], "Si69": [5.76, 7.96, 5.31], "Si70": [3.78, 10.08, 6.59], "Si71": [7.27, 4.25, 9.29], "Si72": [7.35, 10.28, 10.2], "Si73": [10.47, 6.95, 2.75], "Si74": [2.31, 10.43, 2.49], "Si75": [4.16, 0.69, 3.67], "Si76": [7.44, 2.35, 6.53], "Si77": [3.55, 8.22, 9.74], "Si78": [7.74, 6.49, 7.34], "Si79": [1.84, 6.79, 1.35], "Si80": [8.65, 8.37, 9.45], "Si81": [8.77, 5.95, 0.44], "Si82": [2.97, 7.76, 3.92], "Si83": [6.52, 4.7, 1.21], "Si84": [4.6, 3.12, 10.29], "Si85": [6.26, 10.78, 5.0], "Si86": [4.7, 3.4, 5.12], "Si87": [1.82, 3.86, 1.15], "Si88": [3.39, 7.29, 6.86], "Si89": [8.44, 8.99, 4.02], "Si90": [8.8, 4.58, 2.96], "Si91": [10.44, 10.63, 9.03], "Si92": [3.3, 4.08, 7.65], "Si93": [0.54, 2.77, 9.19], "Si94": [6.69, 1.04, 2.08], "Si95": [9.17, 0.13, 5.87], "Si96": [4.92, 0.19, 9.16], "Si97": [4.42, 5.98, 3.3], "Si98": [4.96, 5.7, 8.7], "Si99": [6.57, 5.06, 5.15], "Si100": [0.39, 1.11, 0.57], "Si101": [9.43, 0.71, 2.86], "Si102": [6.05, 7.44, 0.16], "Si103": [0.29, 4.42, 3.88], "Si104": [0.62, 4.0, 6.96], "Si105": [0.92, 8.96, 0.34], "Si106": [0.73, 6.83, 5.68], "Si107": [1.29, 8.92, 7.8], "Si108": [9.85, 8.82, 6.84], "Si109": [4.48, 3.11, 2.29], "Si110": [10.15, 2.64, 4.91], "Na111": [7.83, 2.53, 4.19]}}, "gap_in_hse06_ev": 4.63, "gap_in_r2scan_ev": 3.67, "levels": [{"charges": "+1/0", "above_valence_edge_in_hse06_ev": 3.84, "below_conduction_edge_in_hse06_ev": 0.78, "above_valence_edge_in_r2scan_ev": 3.1, "notes_on_hse06": ["Here a carrier lies mainly on the film's atoms beyond the defect's first neighbours at charge 0, in a trap that the film has anyway or that the defect made."]}], "states_in_hse06": [{"charge": "+1", "unpaired_electrons": 0, "lowest_of_the_charges_tried_at_fermi_levels": "below 3.84 eV", "formation_energy_in_r2scan_ev": -1.76, "correction_included_in_hse06_ev": 0.38, "bonds_of_the_added_Na": "O at 2.25, N at 2.33, N at 2.36, O at 2.37, O at 2.54, N at 2.74, Si at 2.92 Å", "unpaired_electrons_tried_in_either_method": [0], "starts": {"HSE06": 1, "r²SCAN": 7}, "largest_force_ev_per_angstrom": 0.009, "relaxed_positions_of_atoms_that_moved_over_0.15_angstrom": {"Na111": [7.41, 2.58, 3.94]}}, {"charge": "0", "unpaired_electrons": 1, "carriers": "some trapped elsewhere in the film", "lowest_of_the_charges_tried_at_fermi_levels": "above 3.84 eV", "formation_energy_in_r2scan_ev": 1.34, "bonds_of_the_added_Na": "O at 2.27, N at 2.32, N at 2.35, O at 2.37, O at 2.52, N at 2.73, N at 2.81, Si at 2.89 Å", "atoms_with_most_spin": [{"atom": "Si105", "spin": 0.51, "from_the_added_atom_angstrom": 7.4, "bonds": "N at 1.78, N at 1.85, N at 1.96, N at 2.07 Å"}, {"atom": "N44", "spin": 0.1, "from_the_added_atom_angstrom": 6.9, "bonds": "Si at 1.67, Si at 1.71, Si at 2.07 Å"}], "unpaired_electrons_tried_in_either_method": [1], "starts": {"HSE06": 2, "r²SCAN": 15}, "largest_force_ev_per_angstrom": 0.01, "relaxed_positions_of_atoms_that_moved_over_0.15_angstrom": {"N11": [1.38, 10.61, 1.06], "N30": [0.46, 9.47, 9.11], "N44": [0.37, 7.63, 1.81], "O46": [2.16, 9.97, 6.64], "Si105": [0.76, 9.03, 0.34], "Na111": [7.43, 2.55, 3.95]}}]}